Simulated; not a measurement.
{"kind": "a ferroelectric domain wall's energy and its barrier to moving", "material": "AlN", "phase": "wurtzite (P6₃mc), whose non-polar parent has flat hexagonal layers. That phase is assumed, and needn't be the stable one, nor switch in practice", "condition": "a bulk crystal strained across its polar axis, by −3% in both directions, with c relaxed, as in a film", "wall": "180° wall on (31-40), an IDB* with a kink every 3½ cells, whose step moves those kinks", "method": "Plane-wave PAW DFT at 0 K, with no applied field and no zero-point energy, in our DFT code, whose builds are named with the runs below. The main method is r²SCAN+rVV10, on whose forces the structures were relaxed. The periodic cell has 140 sites and two walls, and is 25 Å long. Its first two vectors are the single domain's, and its third was free, under that domain's own stress, so that the energies are enthalpies. The two domains were joined at a plane and relaxed, from 3 starts. The learned potential PET-MAD then relaxed 15 shaken or shifted copies of one wall, and found no other low form that passed our tests. The step is a climbing elastic band of 7 images, on which one wall moves by 0.72 Å to its next like place, everywhere at once. PET-MAD relaxed 4 starting paths, and DFT 2 of them, with steps that the potential proposed. All that was done again in r²SCAN and PBEsol, each from its own relaxed crystal. The values in LDA and HSE06 are single points on the main method's structures, stretched to each one's own lattice, which tend to agree better than separate relaxations would. Our DFT code's energies are on a 4×2×1 k-mesh through Γ, where the relaxations had it shifted, at a cutoff of 540 eV (510 in HSE06). Its search for lower electronic states was on for each of those points, which were closed shells, without spin. A real wall moves far more easily, by small nuclei and with the help of heat.", "numerical_checks": "In a few early wurtzites and PbTiO₃, VASP's wall energies and barriers on the same structures lay within 3% of these. In 19 walls a search three times as wide changed no energy by over 0.1%, and lowered no barrier by over 3.4 mJ/m² (7%). In short cells of 17 wurtzites and PbTiO₃ the RPA's wall energies lay 3 to 14% over r²SCAN's, and its barriers within 9%. In AgI, CuI and CuBr its energies were 25 to 290% higher, and its barriers up to 41%. In nine fluorites its energies lay within 3%, but for the Pbca wall's, which were about 10 mJ/m² (35 to 71%) lower, and its barriers were up to 54% higher. In longer cells GaN's values moved by under 1%, and the energy and barrier of PbTiO₃'s 90° wall by 1.5 and 11%.", "series": ["The 180° wall on (31-40), an IDB* with a kink every 3½ cells, whose step moves those kinks, in bulk AlN that is strained across its polar axis, changing the biaxial strain"], "lab_check": "No measured barrier or binding energy was found, nor any directly measured wall energy, so those are unchecked. The main method met five of six marks on walls' structure and gap, which were set beforehand. At GaN's (10-10) wall one domain's Ga layers lie 7.5 pm along c from the other's N layers, against a measured 8 ± 1 (7% less), and the wall expands by 4.7 pm, against 0 ± 4, which is the miss (1.7% of the planes' spacing; Labat et al., doi:10.1021/acsnano.5b03857). That plane is lower than (11-20), as is seen. The gap there is unchanged within 0.4%, where luminescence suggests a fall of 0.55% (arXiv:1607.04036). That met its mark only barely, so small changes of a gap shouldn't be trusted. In GaN with 31% Sc, the steps between facing columns are 2% larger for the metals, and 15% smaller for N, than those imaged in a film that its authors modelled at that share (arXiv:2312.08645).", "wall_energy_mJ_per_m2": {"r²SCAN+rVV10": 327.6, "r²SCAN": 310.6, "PBEsol": 324.7, "LDA": 342.0, "HSE06": 316.0}, "barrier_to_one_step_mJ_per_m2": {"r²SCAN+rVV10": 202.0, "r²SCAN": 200.8, "PBEsol": 187.1, "LDA": 197.8, "HSE06": 199.3}, "agreement": "The methods agree on the sign of the wall's energy, and span 9% of the largest value. The methods agree on the sign of the barrier, and span 7% of the largest value.", "frame": "The wall lies in the xy plane, with the domain A above it and B below, and a step moves it upwards, so that B grows. From the non-polar parent, A's cations are shifted against its anions towards +x, and B's towards −x, and at a 90° wall both towards +z as well. A row is a line of atoms along x.", "in_r²SCAN+rVV10": {"single_domain": {"lattice_Å": {"a": 3.011, "c": 5.051}, "tensile_stress_GPa": {"a": -16.6, "c": 0.0}, "change_of_polarisation_as_the_wall_passes_by_Berry_phases_µC_per_cm2": 299.5}, "expansion_across_the_wall_pm": 3, "offset_of_A's_cation_lattice_from_B's_along_x_and_y_pm": [74, 0], "rows_across_the_wall": {"columns": "element, height above the wall (Å), shift along x (Å) from the middle of its three anions in the basal plane and the two along c", "rows": ["Al -5.9 -0.639", "Al -5.7 -0.639", "Al -5.2 -0.639", "Al -4.9 -0.637", "Al -4.5 -0.642", "Al -4.2 -0.637", "Al -3.7 -0.644", "Al -3.5 -0.639", "Al -3.0 -0.642", "Al -2.8 -0.644", "Al -2.3 -0.647", "Al -2.0 -0.645", "Al -1.6 -0.523", "Al -1.3 -0.647", "Al -0.8 -0.525", "Al -0.6 -0.525", "Al -0.1 -0.527", "Al 0.1 0.527", "Al 0.6 0.525", "Al 0.8 0.524", "Al 1.3 0.647", "Al 1.6 0.523", "Al 2.0 0.645", "Al 2.3 0.647", "Al 2.8 0.644", "Al 3.0 0.642", "Al 3.5 0.640", "Al 3.7 0.644", "Al 4.2 0.636", "Al 4.5 0.642", "Al 4.9 0.637", "Al 5.2 0.639", "Al 5.7 0.639", "Al 5.9 0.639", "Al 6.4 0.639"]}, "bonds_and_charges": {"about": "An ion's neighbours are the counter-ions within 1.27 times the mean of its three shortest bonds.", "in_a_domain": {"Al": {"ions_by_number_of_neighbours": {"4": 2}, "shortest_mean_longest_bond_Å": [1.852, 1.861, 1.887], "least_and_most_Bader_charge": [2.5, 2.5]}, "N": {"least_and_most_Bader_charge": [-2.5, -2.5]}}, "within_2.9_Å_of_the_wall": {"Al": {"ions_by_number_of_neighbours": {"4": 16}, "shortest_mean_longest_bond_Å": [1.816, 1.851, 1.903], "least_and_most_Bader_charge": [2.5, 2.51]}, "N": {"least_and_most_Bader_charge": [-2.52, -2.5]}}, "the_same_at_the_top_of_the_step": {"Al": {"ions_by_number_of_neighbours": {"3": 1, "4": 15}, "shortest_mean_longest_bond_Å": [1.797, 1.849, 1.945], "least_and_most_Bader_charge": [2.49, 2.51]}, "N": {"least_and_most_Bader_charge": [-2.52, -2.48]}}}, "step": {"wall's_area_in_the_cell_Å2": 54.8, "images'_energies_meV": [0, 280, 609, 691, 546, 691, 612, 284, 0], "share_of_the_step's_dipole_by_formal_charges": [0.0, 0.12, 0.24, 0.32, 0.5, 0.68, 0.76, 0.88, 1.0], "furthest_move": "Al, by 0.73 Å", "order": "The cell's 2 moving rows go one after another.", "field_that_would_tilt_every_image_below_the_start_to_first_order_MV_per_cm": 35.0}}, "in_r²SCAN": {"lattice_Å": {"a": 3.014, "c": 5.056}, "tensile_stress_GPa": {"a": -16.5, "c": 0.0}, "change_of_polarisation_as_the_wall_passes_by_Berry_phases_µC_per_cm2": 298.6}, "in_PBEsol": {"lattice_Å": {"a": 3.02, "c": 5.067}, "tensile_stress_GPa": {"a": -15.2, "c": 0.0}, "change_of_polarisation_as_the_wall_passes_by_Berry_phases_µC_per_cm2": 297.9}, "band_edges": {"about": "On the k-mesh, with the potentials lined up in the middles of the domains.", "r²SCAN+rVV10": {"gap_of_a_single_domain_eV": 5.313, "gap_of_the_cell_with_walls_eV": 5.326, "shifts_of_its_valence_and_conduction_edges_eV": [-0.03, -0.02]}, "HSE06": {"gap_of_a_single_domain_eV": 6.074, "gap_of_the_cell_with_walls_eV": 6.083, "shifts_of_its_valence_and_conduction_edges_eV": [-0.03, -0.02]}}, "structure_in_r²SCAN+rVV10": {"about": "The atoms within 5.5 Å of the plane where the domains were joined, in Å.", "cell": [[5.051, 0.0, 0.0], [0.0, 10.855, 0.0], [0.0, 6.255, 25.366]], "atoms": ["Al 2.079 4.922 -5.199", "N 0.192 4.921 -5.199", "Al -0.445 0.329 -4.951", "N 2.718 0.330 -4.951", "Al 2.077 2.002 -4.479", "N 0.192 2.002 -4.477", "Al -0.445 8.259 -4.228", "N 2.718 8.259 -4.229", "Al 2.076 -0.927 -3.754", "N 0.192 -0.926 -3.750", "Al -0.446 5.337 -3.512", "N 2.717 5.335 -3.510", "Al 2.077 7.003 -3.028", "N 0.191 7.005 -3.023", "Al -0.450 2.414 -2.785", "N 2.724 2.421 -2.790", "Al 2.074 4.082 -2.302", "N 0.198 4.080 -2.308", "Al -0.451 -0.506 -2.055", "N 2.729 -0.508 -2.064", "Al 2.087 1.154 -1.626", "N 0.184 1.153 -1.620", "Al -0.453 7.431 -1.329", "N 2.728 7.426 -1.337", "Al 2.088 9.086 -0.893", "N 0.186 9.088 -0.890", "Al -0.441 4.538 -0.644", "N 2.714 4.527 -0.643", "Al 2.085 6.162 -0.165", "N 0.190 6.171 -0.161", "Al 0.283 1.591 0.165", "N 2.178 1.582 0.161", "Al 2.809 3.216 0.644", "N -0.346 3.226 0.642", "Al 0.280 9.522 0.894", "N 2.182 9.520 0.891", "Al 2.820 0.322 1.330", "N -0.361 0.327 1.338", "Al 0.281 6.599 1.626", "N 2.184 6.600 1.620", "Al 2.819 8.260 2.056", "N -0.361 8.262 2.066", "Al 0.294 3.671 2.301", "N 2.169 3.674 2.307", "Al 2.817 5.339 2.784", "N -0.357 5.332 2.789", "Al 0.290 0.749 3.028", "N 2.176 0.748 3.024", "Al 2.814 2.416 3.510", "N -0.350 2.418 3.509", "Al 0.291 8.679 3.756", "N 2.175 8.678 3.751", "Al 2.812 10.349 4.229", "N -0.350 10.349 4.230", "Al 0.290 5.752 4.477", "N 2.175 5.752 4.475", "Al 2.812 7.424 4.953", "N -0.350 7.423 4.954", "Al 0.288 2.831 5.197", "N 2.175 2.832 5.197"]}, "run_times": ["r²SCAN+rVV10 relaxation of the unit cell in our DFT code, with starts or steps proposed by the learned potential PET-MAD, and its Berry phases, 2 runs (4 atoms): 26 to 32 s each on 8 vCPUs (AMD EPYC).", "r²SCAN+rVV10 relaxations and elastic bands of a clean wall in our DFT code, with starts or steps proposed by the learned potential PET-MAD (140 atoms): 1,480 s on 8 vCPUs (AMD EPYC).", "r²SCAN+rVV10 single points in our DFT code, with a search for lower electronic states (140 atoms): 154 s on 8 vCPUs (AMD EPYC).", "LDA relaxation of the unit cell in our DFT code, with starts or steps proposed by the learned potential PET-MAD, and its Berry phases, 2 runs (4 atoms): 17 to 19 s each on 8 vCPUs (AMD EPYC).", "LDA single points in our DFT code, with a search for lower electronic states (140 atoms): 56 s on 8 vCPUs (AMD EPYC).", "HSE06 relaxation of the unit cell in our DFT code, with starts or steps proposed by the learned potential PET-MAD, 2 runs (4 atoms): 19 to 21 s each on 8 vCPUs (AMD EPYC).", "HSE06 single points in our DFT code, with a search for lower electronic states (140 atoms): 34 s on one H200.", "r²SCAN relaxation of the unit cell in our DFT code, with starts or steps proposed by the learned potential PET-MAD, and its Berry phases, 2 runs (4 atoms): 22 to 29 s each on 8 vCPUs (AMD EPYC).", "r²SCAN relaxations and elastic bands of a clean wall in our DFT code, with starts or steps proposed by the learned potential PET-MAD (140 atoms): 1,222 s on 8 vCPUs (AMD EPYC).", "r²SCAN single points in our DFT code, with a search for lower electronic states (140 atoms): 107 s on 8 vCPUs (AMD EPYC).", "PBEsol relaxation of the unit cell in our DFT code, with starts or steps proposed by the learned potential PET-MAD, and its Berry phases, 2 runs (4 atoms): 20 to 30 s each on 8 vCPUs (AMD EPYC).", "PBEsol relaxations and elastic bands of a clean wall in our DFT code, with starts or steps proposed by the learned potential PET-MAD (140 atoms): 1,127 s on 8 vCPUs (AMD EPYC).", "PBEsol single points in our DFT code, with a search for lower electronic states (140 atoms): 61 s on 8 vCPUs (AMD EPYC)."]}